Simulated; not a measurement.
{"formula": "TiCo", "space_group": "Pm-3m", "property": "the elastic constants, and the bulk, shear and Young's moduli", "method": {"name": "small strains, starting from the crystal as relaxed in rev-vdW-DF2", "program": "VASP 6.6.1", "run_in": "rev-vdW-DF2", "as_run": ["VASP strained the relaxed crystal, in rev-vdW-DF2."], "in_general": "The cell is strained slightly along each independent direction, its atoms are relaxed, and the elastic constants are read from the stresses, in the ground state's own method and magnetic order. The moduli are Hill's means for a dense polycrystal at 0 K. They say how a perfect crystal gives at first, and nothing of when it yields or breaks. Our DFT code, VASP or ABINIT gives the forces and stresses, and our own scripts fit the constants to them. Outside our DFT code they also relax the atoms, and they correct VASP's stress for its cutoff."}, "notes": ["VASP strained the relaxed crystal, in rev-vdW-DF2."], "values": {"bulk_modulus_in_GPa": 171, "shear_modulus_in_GPa": 60, "Young's_modulus_in_GPa": 161}, "structure": {"cell": {"a": 2.959}, "sites": [["Ti", "1a", 0, 0, 0], ["Co", "1b", 0.5, 0.5, 0.5]], "relaxed_in": "rev-vdW-DF2", "starting_structure": "a calculated one from the Materials Project"}, "notes_on_the_results": {"notes": ["Elastic constants in GPa (atoms relaxed under strains of about 2%): C₁₁ = 245, C₁₂ = 134, C₄₄ = 63.3.", "A polycrystal, by Hill's mean: bulk modulus 171 GPa, shear modulus 59.9 GPa, Young's modulus 161 GPa, Poisson's ratio 0.34."]}, "run_times": {"this_calculation": ["The learned potential PET-OMat, finite-difference Hessian to precondition DFT's relaxation, 3 runs (2 atoms): 1 s each on 4 vCPUs (AMD EPYC), summing to 3 s.", "VASP, rev-vdW-DF2 relaxation in a fixed cell for the elastic constants, 3 runs (2 atoms, 28×28×28 k-mesh, spin-polarised, 1 step): 2.7 to 11 min each on 16 vCPUs, summing to 24 min.", "Together these used 6.3 vCPU-hours."]}}